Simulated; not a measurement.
{"material": "amorphous SiO₂/largely crystalline HfO₂ with an oxide layer of 75% B and 25% Lu", "family": "dipole layers between amorphous silica and largely crystalline hafnia", "design": {"dopant": "Lu", "codopant": "B", "share": 75}, "added_cations_1e14_per_cm2": {"B": 5.44, "Lu": 1.81}, "method": "Learned potentials made this structure. NEP89 quenched the two films, and PET-MAD relaxed them, and then, with every mass set to 25 u, melted the middle of the stack at 5000 K, held it at 3200 K for 4.5 ps, cooled it to 1400 K in 9 ps and then to 100 K, and relaxed it. r²SCAN at 500 eV (PAW, Γ point, dipole correction) then relaxed it for up to 12 steps, towards 0.12 eV/Å. Atoms tagged 0 stayed where the potentials put them, and those tagged 2 moved as one body. The undoped stacks' and crystalline oxides' values were calculated beforehand in the DFT code, with the same PAW files. A threshold shift is the vacuum step of a blank, which is the same stack with a layer of HfO₂, less this stack's.", "check_against_measurements": "This method missed its check: for six elements, differences between mean shifts were 0.32 V off, where 0.25 was allowed and predicting no change gives 0.44. That supports a large change's direction, and not its size. The other quantities are unchecked. No measured shift was compared for B. No measured shift was compared for Lu.", "limits": "There is no silicon channel, gate metal or fixed charge, and the layer was put at the interface by hand. The potentials have no explicit long-range electrostatics. PET-MAD's energies favour large dipoles more than r²SCAN's do, so it probably exaggerates differences between layers. The slab's free faces can set its gap. The melt's height is fixed by an assumed volume for each oxide, which the added thickness mostly repeats.", "note": "This is one small glass. Its step scatters from glass to glass by 0.6 to 1.2 V, depending on the layer, so only the mean of many is a prediction. A state's shares are as the DFT code divides it among the atoms, and another division would give other shares.", "zero_of_the_shifts": "The blank only adds HfO₂ to HfO₂, which should shift nothing, yet its vacuum step lies 0.26 ± 0.05 V from that of the stack with no layer, for an unknown cause. So the zero of these shifts is unsure by about that much, and those from the blank were mostly more negative than the measured ones. This layer's mean shift is negative from the blank and positive from the stack with no layer, so the calculation doesn't show which way it moves a threshold.", "threshold_shift_of_all_cells_V": {"mean": -0.133, "standard_error": 0.079, "cells": 128, "mean_from_the_stack_with_no_layer": 0.132}, "r2SCAN": {"vacuum_step_hafnia_less_silica_eV": -1.833, "slab_gap_eV": 4.154, "highest_filled_state_shares": {"O": 0.92, "Si": 0.03, "Hf": 0.0, "B": 0.0, "Lu": 0.05}, "lowest_empty_state_shares": {"O": 0.39, "Si": 0.0, "Hf": 0.6, "B": 0.01, "Lu": 0.0}, "threshold_shift_V": 0.445, "largest_force_left_eV_per_angstrom": 0.103, "dopants": {"B": {"effective_coordination_number": 2.95, "oxygen_bond_angstrom": 1.368, "share_of_its_oxygens_on_Si": 0.19, "share_of_its_oxygens_on_Hf": 0.69}, "Lu": {"effective_coordination_number": 4.28, "oxygen_bond_angstrom": 2.157, "share_of_its_oxygens_on_Si": 0.56, "share_of_its_oxygens_on_Hf": 0.33}}, "Si_O_Si_bridges": 44, "oxygens_on_one_Si": 8, "O_O_bonds": 0}, "structure_from_the_learned_potentials": {"cell_angstrom": [10.5, 10.5, 29.0], "elements": "O O O Si O O Si Si O O O O O O Si O O Si Si O O O Si O O Si Si Si Si O O O Si Si O O O O O O O O O Si O Si O O O O O O Si Si Si O Si O Si O Si O O Si O Si Si O O O O O O O Hf O O O Hf O O O Hf O O O O Hf Hf Hf O Hf Hf Hf O Hf Hf O Hf O Hf Hf O O O Hf Hf O O O O O Hf O O O Hf O O O Hf Hf O Hf O Hf Hf O O O O O O O O O Hf O O O O O O O O B Lu O O B O B O O O O O O B O B O Lu B", "tags": "00101011101100111000011000001111010101111000110011001100011111110000110021212221121112122211212111211121221221111212221222212111111222112222121211111111111111111111", "positions_angstrom": [[1.993, 1.491, 8.988], [4.124, 2.274, 7.591], [1.747, 8.737, 12.889], [9.264, 4.665, 6.067], [7.764, 6.689, 10.818], [5.684, 2.677, 5.56], [6.16, 9.546, 8.817], [3.523, 3.078, 11.254], [8.257, 0.454, 10.832], [8.797, 4.752, 7.621], [7.399, 8.279, 12.913], [0.87, 5.668, 9.79], [2.145, 7.383, 8.051], [10.11, 0.345, 8.743], [6.46, 6.491, 9.794], [0.035, 10.022, 11.404], [3.808, 3.479, 9.694], [0.971, 0.713, 7.98], [4.201, 2.12, 5.985], [4.209, 0.537, 5.623], [8.827, 8.846, 6.076], [4.289, 3.945, 12.335], [9.826, 0.516, 10.367], [0.707, 1.694, 6.698], [6.186, 9.282, 6.056], [2.077, 8.446, 6.818], [9.853, 7.606, 6.386], [4.667, 9.713, 6.444], [4.945, 0.295, 11.507], [0.415, 6.3, 16.222], [10.081, 4.418, 11.806], [6.779, 5.076, 8.998], [0.854, 7.152, 9.016], [9.298, 3.093, 11.318], [7.365, 2.613, 7.69], [1.686, 5.79, 12.432], [4.688, 10.034, 8.032], [3.601, 9.72, 14.776], [9.871, 7.563, 12.223], [1.093, 8.116, 10.285], [3.871, 1.482, 11.292], [10.065, 7.369, 8.012], [2.804, 2.816, 5.412], [7.881, 3.848, 8.608], [5.774, 10.22, 10.235], [7.746, 0.964, 12.304], [1.689, 9.894, 7.423], [1.978, 3.761, 7.689], [10.347, 1.972, 10.842], [5.101, 6.43, 10.617], [3.549, 8.567, 6.143], [7.71, 10.076, 8.079], [3.329, 8.847, 13.397], [1.06, 4.891, 11.23], [2.926, 2.761, 8.558], [8.186, 3.61, 5.393], [1.425, 3.113, 6.304], [6.395, 7.921, 8.912], [7.925, 9.196, 14.141], [9.103, 8.385, 14.866], [8.304, 7.076, 12.272], [8.304, 2.502, 12.47], [6.149, 0.875, 12.458], [0.593, 8.561, 11.761], [9.304, 6.249, 5.65], [7.235, 2.443, 6.068], [7.643, 9.903, 6.469], [7.726, 0.898, 5.777], [8.424, 3.369, 10.006], [1.926, 3.524, 11.201], [0.268, 4.088, 5.733], [0.856, 7.983, 5.835], [8.334, 4.865, 23.554], [7.006, 8.534, 19.536], [1.79, 3.112, 23.178], [8.961, 9.612, 17.628], [8.332, 1.366, 23.55], [0.318, 10.113, 21.793], [9.705, 8.362, 22.079], [6.894, 4.801, 19.646], [7.083, 1.229, 16.073], [0.316, 3.114, 21.791], [0.04, 5.173, 17.973], [9.134, 6.694, 17.912], [9.469, 4.882, 19.859], [3.041, 10.12, 21.595], [3.993, 6.5, 17.898], [1.79, 10.113, 23.18], [1.791, 6.612, 23.174], [7.041, 6.613, 23.182], [4.15, 4.865, 19.959], [2.888, 3.156, 19.458], [4.456, 8.365, 22.076], [2.07, 10.39, 17.516], [3.085, 8.365, 23.546], [5.247, 8.301, 18.293], [7.915, 6.639, 19.462], [6.468, 6.644, 17.929], [7.037, 3.112, 23.179], [4.055, 3.387, 17.846], [8.215, 3.1, 19.482], [7.867, 3.096, 16.062], [0.642, 1.364, 23.606], [4.291, 8.03, 19.996], [3.085, 4.862, 23.544], [9.704, 1.363, 22.079], [9.978, 8.164, 16.576], [5.893, 8.367, 23.607], [5.566, 3.112, 21.788], [1.054, 9.273, 16.341], [6.467, 3.379, 17.466], [6.994, 1.42, 19.104], [5.285, 1.63, 17.922], [3.043, 6.615, 21.59], [1.535, 3.228, 14.104], [5.569, 6.615, 21.792], [4.452, 1.362, 22.079], [0.644, 4.866, 23.604], [9.201, 4.224, 14.773], [8.292, 10.113, 21.595], [7.04, 10.113, 23.178], [9.702, 4.864, 22.079], [8.335, 8.363, 23.552], [5.366, 4.972, 18.291], [0.644, 8.36, 23.605], [2.827, 6.62, 19.503], [8.25, 10.21, 19.349], [4.221, 1.557, 19.642], [3.964, 0.927, 16.423], [1.438, 1.656, 15.936], [3.57, 9.261, 17.843], [8.291, 6.613, 21.596], [0.319, 6.612, 21.785], [5.892, 4.863, 23.603], [9.374, 1.436, 19.931], [1.056, 7.434, 18.937], [4.456, 4.863, 22.074], [5.89, 1.362, 23.605], [3.038, 3.109, 21.591], [3.083, 1.365, 23.554], [3.093, 1.451, 14.265], [8.288, 3.117, 21.594], [9.675, 8.486, 19.951], [5.571, 10.114, 21.786], [0.994, 9.807, 19.101], [1.343, 2.604, 16.947], [0.686, 5.032, 14.475], [6.931, 4.409, 14.878], [4.152, 9.58, 12.198], [8.06, 4.867, 14.256], [1.056, 3.882, 16.678], [6.725, 10.4, 16.252], [9.096, 3.569, 17.628], [6.103, 10.102, 17.452], [3.886, 7.387, 13.667], [6.784, 9.46, 15.28], [1.619, 2.052, 18.201], [1.695, 4.854, 19.164], [2.008, 2.16, 14.691], [8.169, 5.824, 13.31], [0.443, 8.612, 19.355], [8.402, 0.125, 13.534], [3.924, 5.966, 12.196], [3.612, 0.526, 15.141]]}, "structure_after_r2SCAN": {"cell_angstrom": [10.5, 10.5, 29.0], "elements": "O O O Si O O Si Si O O O O O O Si O O Si Si O O O Si O O Si Si Si Si O O O Si Si O O O O O O O O O Si O Si O O O O O O Si Si Si O Si O Si O Si O O Si O Si Si O O O O O O O Hf O O O Hf O O O Hf O O O O Hf Hf Hf O Hf Hf Hf O Hf Hf O Hf O Hf Hf O O O Hf Hf O O O O O Hf O O O Hf O O O Hf Hf O Hf O Hf Hf O O O O O O O O O Hf O O O O O O O O B Lu O O B O B O O O O O O B O B O Lu B", "tags": "00101011101100111000011000001111010101111000110011001100011111110000110021212221121112122211212111211121221221111212221222212111111222112222121211111111111111111111", "positions_angstrom": [[1.993, 1.491, 8.988], [4.124, 2.274, 7.591], [1.766, 8.784, 12.802], [9.264, 4.665, 6.067], [7.944, 6.877, 10.534], [5.684, 2.677, 5.56], [6.158, 9.541, 8.783], [3.493, 3.032, 11.236], [8.223, 0.621, 10.753], [8.797, 4.752, 7.621], [7.403, 8.538, 12.557], [0.893, 5.679, 9.768], [2.145, 7.383, 8.051], [10.11, 0.345, 8.743], [6.527, 6.52, 9.735], [-0.079, 10.018, 11.39], [3.826, 3.467, 9.696], [0.971, 0.713, 7.98], [4.201, 2.12, 5.985], [4.209, 0.537, 5.623], [8.827, 8.846, 6.076], [4.248, 3.845, 12.363], [9.806, 0.574, 10.355], [0.707, 1.694, 6.698], [6.186, 9.282, 6.056], [2.077, 8.446, 6.818], [9.853, 7.606, 6.386], [4.667, 9.713, 6.444], [4.946, 0.296, 11.44], [0.153, 6.54, 15.982], [10.13, 4.516, 11.81], [6.776, 5.063, 8.999], [0.854, 7.152, 9.016], [9.351, 3.176, 11.316], [7.365, 2.613, 7.69], [1.811, 5.822, 12.36], [4.688, 10.034, 8.032], [3.554, 9.884, 14.621], [9.906, 7.559, 12.222], [1.075, 8.159, 10.246], [3.81, 1.428, 11.24], [10.065, 7.369, 8.012], [2.804, 2.816, 5.412], [7.881, 3.848, 8.608], [5.813, 10.217, 10.205], [7.704, 1.13, 12.213], [1.689, 9.894, 7.423], [1.978, 3.761, 7.689], [10.366, 1.996, 10.909], [5.317, 6.421, 10.772], [3.549, 8.567, 6.143], [7.71, 10.076, 8.079], [3.333, 8.884, 13.326], [1.133, 4.92, 11.194], [2.926, 2.761, 8.558], [8.186, 3.61, 5.393], [1.425, 3.113, 6.304], [6.294, 7.903, 8.826], [7.784, 9.368, 13.901], [8.854, 8.46, 14.662], [8.295, 7.266, 12.04], [8.26, 2.665, 12.425], [6.109, 1.005, 12.363], [0.587, 8.6, 11.716], [9.304, 6.249, 5.65], [7.235, 2.443, 6.068], [7.643, 9.903, 6.469], [7.726, 0.898, 5.777], [8.539, 3.429, 9.968], [1.915, 3.516, 11.141], [0.268, 4.088, 5.733], [0.856, 7.983, 5.835], [7.912, 5.16, 23.19], [6.612, 8.832, 19.155], [1.368, 3.407, 22.814], [8.617, 9.879, 17.277], [7.91, 1.66, 23.186], [-0.103, 10.408, 21.429], [9.283, 8.657, 21.716], [6.483, 5.076, 19.255], [6.753, 1.468, 15.652], [-0.105, 3.409, 21.427], [-0.363, 5.379, 17.63], [8.784, 6.938, 17.595], [9.056, 5.141, 19.513], [2.62, 10.415, 21.231], [3.608, 6.823, 17.516], [1.369, 10.408, 22.816], [1.369, 6.906, 22.81], [6.62, 6.907, 22.818], [3.762, 5.18, 19.584], [2.511, 3.483, 19.104], [4.035, 8.66, 21.713], [1.681, 10.724, 17.247], [2.663, 8.66, 23.182], [4.868, 8.603, 17.915], [7.514, 6.924, 19.093], [6.1, 6.932, 17.555], [6.616, 3.407, 22.815], [3.657, 3.69, 17.484], [7.8, 3.368, 19.126], [7.483, 3.331, 15.703], [0.22, 1.658, 23.242], [3.922, 8.298, 19.633], [2.663, 5.157, 23.181], [9.283, 1.658, 21.715], [9.756, 8.399, 16.35], [5.472, 8.661, 23.243], [5.145, 3.406, 21.425], [0.811, 9.529, 16.045], [6.064, 3.646, 17.064], [6.594, 1.689, 18.72], [4.873, 1.9, 17.558], [2.622, 6.909, 21.227], [1.088, 3.303, 13.83], [5.147, 6.909, 21.428], [4.03, 1.657, 21.715], [0.222, 5.16, 23.24], [8.875, 4.554, 14.583], [7.871, 10.408, 21.232], [6.618, 10.408, 22.815], [9.281, 5.158, 21.715], [7.913, 8.658, 23.188], [4.98, 5.266, 17.897], [0.222, 8.655, 23.241], [2.448, 6.928, 19.129], [7.875, 10.494, 18.971], [3.821, 1.866, 19.283], [3.537, 1.28, 16.078], [0.948, 1.823, 15.702], [3.224, 9.682, 17.625], [7.87, 6.908, 21.232], [-0.103, 6.907, 21.421], [5.471, 5.158, 23.24], [8.961, 1.728, 19.578], [0.704, 7.816, 18.61], [4.034, 5.158, 21.711], [5.469, 1.657, 23.241], [2.616, 3.403, 21.228], [2.662, 1.659, 23.191], [2.461, 1.361, 13.956], [7.867, 3.411, 21.231], [9.269, 8.774, 19.603], [5.149, 10.409, 21.422], [0.532, 10.173, 18.787], [0.918, 2.842, 16.642], [0.433, 5.216, 14.225], [6.582, 4.658, 14.498], [4.227, 9.536, 12.135], [7.759, 5.131, 13.977], [0.692, 4.119, 16.32], [6.401, 10.641, 15.85], [8.71, 3.782, 17.288], [5.722, 10.382, 17.026], [3.866, 7.444, 13.728], [6.554, 9.652, 14.931], [1.212, 2.371, 17.914], [1.297, 5.163, 18.806], [1.487, 2.204, 14.406], [7.865, 6.032, 12.992], [0.042, 8.955, 19.036], [8.381, 0.302, 13.436], [4.103, 5.916, 12.33], [3.234, 0.674, 14.862]]}, "run_times": ["melt and quench of 2 cells with the learned potential PET-MAD, 64 runs (164 atoms): 1,990 to 3,538 s each on 4 vCPUs (AMD EPYC, Intel Xeon).", "r²SCAN relaxation, 128 runs (164 atoms): 103 to 1,039 s each on 16 vCPUs (AMD EPYC, Intel Xeon).", "HSE06 single point, 4 runs (164 atoms): 439 to 869 s each on 16 vCPUs (AMD EPYC, Intel Xeon)."]}